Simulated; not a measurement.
{"property": "capture of carriers at a defect's level", "host": "wurtzite AlN", "formula": "AlN", "space_group": "P6_3mc", "defect": "Hf on a site of Al next to Zr on a site of Al", "symbol": "Hf_Al–Zr_Al", "level": "(+2/+1)", "series": ["Capture at the levels of Hf_Al–Zr_Al in wurtzite AlN", "Capture at the (+2/+1) level of Hf_Al in wurtzite AlN, alone and with a neighbouring defect", "Capture at the (+2/+1) level of Zr_Al in wurtzite AlN, alone and with a neighbouring defect"], "method": "Every value is calculated by DFT, and not measured, in our plane-wave PAW DFT code. Each is under its method's name: the screened hybrid HSE06; DD-r²SCAN, which is r²SCAN with a share of 1/ε∞ = 0.236 of unscreened exact exchange; the middle-range hybrid HISS; or plain r²SCAN, whose gap is too narrow. The cell has 160 sites, on r²SCAN's lattice, with one mean-value k-point and smooth cutoffs centred on 480 eV (HSE06 and HISS) and 510 eV (DD-r²SCAN and r²SCAN). Each charge's start came from a search of many sites, shapes and spins in r²SCAN and HSE06, on an earlier build. HSE06 relaxed those starts. To find two states that a downhill path joins, one charge's structure is then given the other charge and relaxed. Each method relaxed both states at those spins, and followed each along the line through the minima, with closed shells kept unpolarised. Lower electronic states were searched for at both minima's structures, and not at the other points. The points take a looser SCF tolerance than the default, which moved a test's energy by under 0.2 meV. Where the carrier leaves its orbital on the defect, the difference of the two curves is extended as a straight line. Levels have Kumagai and Oba's correction (Phys. Rev. B 89, 195205), and count from that method's own band edges. The ions beyond the cell are added, as a second vibration that a point charge displaces, to the relaxation energies, Huang–Rhys factors, light, barriers and cross-sections. Cross-sections follow Alkauskas, Yan and Van de Walle (Phys. Rev. B 90, 075202), on each method's anharmonic curves. All take HSE06's electron–phonon coupling with the bands within 26 meV of the edge, uncorrected for the cell's charge, and a point charge's Sommerfeld factor at HSE06's harmonic mean mass. That analysis is by our own code. There is no spin–orbit coupling, dispersion term, vibrational entropy or narrowing of the gap by vibrations.", "lab_check": {"result": "This kind missed most of the marks that were set before it was compared with measurements. Only its levels passed. The figures are HSE06's, mostly for Si, Ge and GaN, and no gate oxide or silicon nitride was checked.", "levels": "Passed in HSE06 and DD-r²SCAN, and missed in the other two. 55 of 57 were found, and missed by 0.13 eV on average (10% of the gap), and by up to 0.67. DD-r²SCAN's missed by 0.13, HISS's by 0.18 and r²SCAN's by 0.28. Differences within a host missed by 0.14 eV, which is 90% of their mean size, though those over 0.2 eV had the right sign in 93% of pairs. The only three in oxides (Ga₂O₃ and ZnO) were all about 0.4 eV too shallow (34 to 71% of their depth). HSE06's gaps of GaN and AlN are 8% too narrow, and the other hybrids' 5 to 16% too wide. Oxides' gaps may be further off.", "relaxation_energies": "Missed. 20 were too large by 0.17 eV on average (53% of the measured mean), as an offset and not a factor, and the other hybrids' were larger still. In GaN about 0.07 eV of that comes from how the measured ones are defined. Changes within a host were good to 28%, and those over 0.1 eV had the right sign in 96% of pairs. Ten phonon energies were 37% too low, largely as they leave out the ions beyond the cell.", "light": "Missed. All 16 energies were too low, by 0.45 eV on average (17%; DD-r²SCAN's missed by 12% and HISS's by 11%) and by up to 1.3 in ZnO, though changes over 0.2 eV within a host all had the right sign. Ten widths in GaN were within 11% on average, but their order was unreliable.", "cross_sections": "Missed badly. 30 of 44 got a value. The 16 that release under three times their relaxation energy were off by a median factor of 10, and by up to 10⁵. The other 14 were off by a median factor of about 6,000, and by up to 10¹⁰ or more, nearly all too low, as were all 7 at attractive centres.", "barriers": "Missed. The cross-sections' own had a value for only 11, which missed by 0.02 eV on average, or as much as their size. Of the 16 classical barriers on the curves, 8 were under 0.1 eV, and the rest were 0.12 to 2.3 eV. So a high barrier or a small cross-section here doesn't show that the real capture is slow."}, "known_error": "A random sample, of 69 levels of 25 defects, was repeated in HSE06 in a cell about twice as large, at one k-point. In gaps over 2 eV the levels moved by 0.3% of the gap on average, the relaxation energies by 1.5% of their mean and the barriers by 5% of theirs. In narrower gaps those were 1.3%, 7% and 27%, the last mostly in a few cases. Cross-sections typically moved under twofold, but at worst by over 10⁵ (in Ge). By the later, fuller set of those repeats, about one in nine distances between the minima, and one in seven Huang–Rhys factors, moved by 10% or more. Searching 26 crossings in all coordinates changed their barriers by about 20% of their mean, and lowered 5 by over 0.1 eV. In a small cell, VASP's HSE06 repeated 172 sums of the two relaxation energies to 0.3% of their mean in the wider gaps, and to 0.5% in the narrower. In one more it ended in another electronic state, and was 55% higher. A barrier that rests on an extended curve is rough. Searching 61 defects again, with three times the random moves, found a lower state at 7 of their 183 stable charges (4%).", "definitions": "Q is the mass-weighted distance along the straight line from the higher charge's minimum (x = 0) to the lower's (x = 1). A charge's relaxation energy is its energy at the other's structure above its own minimum. Its phonon energy is from the cell's curvature along Q about that minimum, and its Huang–Rhys factor counts the phonons in its relaxation. A barrier on the curves is the least classical energy at which the two states meet, with the carrier at its band's edge. Tunnelling or a crossing off the line can make a real activation energy far lower, and a repulsive centre's field adds to it. Marcus's is (released − λ)²/4λ, for the mean relaxation energy λ, where the two are within twofold. A capture is inverted if it releases more than the final charge's relaxation energy. Light's energies are vertical ones, between the level and that band's edge. They're given where they lie in the gap and both charges keep the carrier on the defect, and don't show that it glows. A width is at half height, for a Gaussian. It takes one vibration along the line for all those in the cell, and so is narrower than they would give wherever soft and stiff ones both take part. A cross-section is for direct capture by many phonons alone, into one final structure, and is the coefficient over √(3kT/m), with the density-of-states mass. It leaves out capture through excited or hydrogen-like states, other vibrations, Auger capture and light, so a real one can be far larger. The carrier is taken to be in its band, though many oxides trap holes by themselves. A host's atom between the sites, with an empty site beside it, has sometimes just swung aside by about 1 Å, with its bonds whole. A small v is a vacancy.", "notes_with_values_in_HSE06_unless_they_name_another_method": ["Some of these results are doubtful; see the notes after them."], "band_gap_eV": {"HSE06": 5.59, "DD-r²SCAN": 6.65, "HISS": 6.62, "r²SCAN": 4.91}, "level_above_valence_band_eV": {"HSE06": 3.48, "DD-r²SCAN": 3.94, "HISS": 3.94, "r²SCAN": 2.91}, "distance_between_the_minima_u½Å": {"HSE06": 2.27, "DD-r²SCAN": 2.32, "HISS": 2.32, "r²SCAN": 2.27}, "longest_move_of_an_atom_Å": {"HSE06": 0.13, "DD-r²SCAN": 0.13, "HISS": 0.13, "r²SCAN": 0.13}, "part_of_each_relaxation_energy_from_ions_beyond_the_cell_eV": 0.2, "states": [{"charge": 2, "net_spin_μB": 0, "structure_in_HSE06": "One Hf lies on a 4-fold site of Al, with 5 N at 2.00 to 2.94 Å. One Zr lies on a 4-fold site of Al, with 5 N at 2.01 to 2.93 Å. Those two atoms are 3.26 Å apart.", "relaxation_energy_eV": {"HSE06": 0.91, "DD-r²SCAN": 0.98, "HISS": 1.0, "r²SCAN": 0.89}, "phonon_energy_meV": {"HSE06": 34, "DD-r²SCAN": 35, "HISS": 35, "r²SCAN": 34}, "Huang_Rhys_factor": {"HSE06": 23.0, "DD-r²SCAN": 24.0, "HISS": 24.0, "r²SCAN": 22.0}}, {"charge": 1, "net_spin_μB": 1, "structure_in_HSE06": "One Hf lies on a 4-fold site of Al, with 4 N at 2.03 to 2.08 Å. One Zr lies on a 4-fold site of Al, with 4 N at 2.04 to 2.10 Å. Those two atoms are 3.06 Å apart.", "relaxation_energy_eV": {"HSE06": 0.85, "DD-r²SCAN": 0.93, "HISS": 0.94, "r²SCAN": 0.84}, "phonon_energy_meV": {"HSE06": 35, "DD-r²SCAN": 36, "HISS": 36, "r²SCAN": 35}, "Huang_Rhys_factor": {"HSE06": 20.0, "DD-r²SCAN": 22.0, "HISS": 22.0, "r²SCAN": 20.0}}], "electron_capture": {"reaction": "Hf_Al–Zr_Al(+2) + e⁻ → Hf_Al–Zr_Al(+1)", "centre": "attractive", "energy_released_eV": {"HSE06": 2.11, "DD-r²SCAN": 2.71, "HISS": 2.68, "r²SCAN": 1.99}, "barrier_rests_on_an_extended_curve_in": "DD-r²SCAN and HISS", "barrier_on_the_curves_eV": {"HSE06": "not found, as the level stops moving", "DD-r²SCAN": "0.9 to 2.0, by where the extension begins", "HISS": "0.8 to 1.8, by where the extension begins", "r²SCAN": "not found, as the level stops moving"}, "Marcus's_barrier_eV": {"HSE06": 0.43, "DD-r²SCAN": 0.8, "HISS": 0.75, "r²SCAN": 0.36}, "emitted_light_eV": {"HSE06": 1.27, "DD-r²SCAN": 1.77, "HISS": 1.73, "r²SCAN": 1.15}, "its_width_at_0_K_eV": {"HSE06": 0.46, "DD-r²SCAN": 0.48, "HISS": 0.48, "r²SCAN": 0.46}, "absorbed_light_that_frees_the_carrier_eV": {"HSE06": 3.03, "DD-r²SCAN": 3.68, "HISS": 3.67, "r²SCAN": 2.89}, "no_cross_section": "The curves give none."}, "hole_capture": {"reaction": "Hf_Al–Zr_Al(+1) + h⁺ → Hf_Al–Zr_Al(+2)", "centre": "repulsive", "energy_released_eV": {"HSE06": 3.48, "DD-r²SCAN": 3.94, "HISS": 3.94, "r²SCAN": 2.91}, "barrier_on_the_curves_eV": {"DD-r²SCAN": "over 2.5", "HISS": "over 2.5"}, "Marcus's_barrier_eV": {"HSE06": 1.92, "DD-r²SCAN": 2.33, "HISS": 2.27, "r²SCAN": 1.2}, "emitted_light_eV": {"HSE06": 2.57, "DD-r²SCAN": 2.96, "HISS": 2.94, "r²SCAN": 2.02}, "its_width_at_0_K_eV": {"HSE06": 0.5, "DD-r²SCAN": 0.52, "HISS": 0.52, "r²SCAN": 0.5}, "absorbed_light_that_frees_the_carrier_eV": {"HSE06": 4.33, "DD-r²SCAN": 4.88, "HISS": 4.89, "r²SCAN": 3.76}, "doubts_on_the_cross_section": "In HSE06 the capture releases over three times its relaxation energy, where one vibration gives far too little, and other routes usually take over.", "direct_multiphonon_cross_section_at_300_K_cm²": {"HSE06": "under 1e-24", "DD-r²SCAN": "under 1e-24", "HISS": "under 1e-24", "r²SCAN": "under 1e-24"}, "in_HSE06": {"coupling_eV_per_u½Å": 0.006, "coupling_taken_at": "Hf_Al–Zr_Al(+2)", "Sommerfeld_factor_at_300_K": 0.0011}}, "agreement_between_methods": {"the_level_lies": {"in the gap's upper half": "HSE06, DD-r²SCAN, HISS and r²SCAN"}, "the_electron's_capture_is": {"inverted": "HSE06, DD-r²SCAN, HISS and r²SCAN"}, "the_hole's_capture_is": {"inverted": "HSE06, DD-r²SCAN, HISS and r²SCAN"}, "range_of_λ_among_the_hybrids_as_percent_of_its_mean": 10}, "atoms_in_HSE06": {"orbital_that_takes_the_carrier": "By Löwdin's projections at x = 0.5 and one k-point, which can make like atoms differ, it has 33% on Zr1 (mostly d), 27% on Hf1 (mostly d), 6% on N2 (mostly p) and 6% on Al2 (mostly p), and 2% on the half of the atoms that is furthest from the defect.", "bonds_and_near_distances_that_change_most_Å_from_+2_to_+1": ["Hf1–Zr1 3.26 → 3.05", "N2–Zr1 2.006 → 2.099", "N8–Zr1 2.926 → 3.006", "N1–Hf1 2.002 → 2.075", "N9–Hf1 2.944 → 3.011", "Al1–N3 1.921 → 1.868", "N3–Al3 1.897 → 1.849"], "columns": "atom | place at x = 0, in Å from the defect's middle | move to x = 1, in Å | moments at x = 0 and 1, in μB | Bader charges likewise", "nearest_atoms": ["Hf1 | 0.81 1.41 0.01 | -0.02 -0.11 0.04 | 0.00 0.27 | 2.38 2.19", "Zr1 | -0.81 -1.41 -0.01 | 0.10 0.06 0.05 | 0.00 0.32 | 2.35 2.12", "N1 | 0.78 3.33 -0.57 | -0.01 -0.04 0.01 | 0.00 0.02 | -2.25 -2.31", "N2 | -2.50 -2.34 -0.57 | 0.02 0.04 0.01 | 0.00 0.03 | -2.24 -2.31", "N3 | -0.90 0.54 -0.61 | -0.07 0.04 -0.07 | 0.00 0.05 | -2.08 -2.13", "N4 | 2.45 0.37 -0.56 | 0.04 0.02 -0.03 | 0.00 0.03 | -2.27 -2.31", "N5 | 0.91 -2.32 -0.57 | 0.02 -0.04 -0.04 | 0.00 0.02 | -2.26 -2.30", "N6 | 0.78 1.35 2.04 | 0.01 0.02 0.05 | 0.00 0.02 | -2.28 -2.30", "N7 | -0.78 -1.35 2.05 | -0.01 -0.01 0.06 | 0.00 0.02 | -2.27 -2.30", "N8 | -0.78 -1.37 -2.93 | 0.01 0.01 -0.03 | 0.00 0.00 | -2.47 -2.48", "N9 | 0.79 1.36 -2.94 | 0.00 -0.01 -0.03 | 0.00 0.00 | -2.47 -2.48", "Al1 | -0.82 0.48 -2.53 | -0.02 0.01 -0.01 | 0.00 0.01 | 2.49 2.49", "Al2 | 2.43 -1.41 0.08 | -0.04 0.03 0.00 | 0.00 0.06 | 2.49 2.48", "Al3 | -2.43 1.41 0.09 | -0.01 0.00 -0.02 | 0.00 0.01 | 2.49 2.48"]}, "curves_in_HSE06": {"columns": "x | Q in u½Å | the cell's energy in eV above its own minimum, of Hf_Al–Zr_Al(+2) | of Hf_Al–Zr_Al(+1). Brackets mark a point that the curve leaves out, as one charge's electrons are changing their state there or before it, and a dash one that wasn't obtained.", "points": ["-1.88 | -4.26 | 2.605 | –", "-1.38 | -3.14 | 1.404 | –", "-0.91 | -2.07 | 0.603 | (1.801)", "-0.44 | -1.01 | 0.142 | (1.176)", "0.00 | 0.00 | 0.000 | 0.647", "0.25 | 0.57 | 0.045 | 0.383", "0.50 | 1.14 | 0.179 | 0.177", "0.75 | 1.70 | 0.401 | 0.046", "1.00 | 2.27 | 0.711 | 0.000", "1.44 | 3.27 | 1.472 | 0.150", "1.88 | 4.26 | 2.492 | 0.609", "2.32 | 5.27 | 3.795 | 1.406", "2.78 | 6.31 | 5.443 | 2.605"]}, "host_crystal": {"primitive_cell_Å": ["3.1071 0.0000 0.0000", "-1.5536 2.6908 0.0000", "0.0000 0.0000 4.9789"], "supercell_matrix": [[-4, 0, 0], [1, -2, 2], [2, 5, 0]], "nearest_image_Å": 12.4, "means_over_directions_in_r²SCAN": {"optical_permittivity": 4.24, "static_permittivity": 8.23, "mean_longitudinal_optical_phonon_meV": 113}, "masses_of_one_band_and_valley_in_HSE06": {"electron": {"density_of_states": 0.3, "harmonic_mean": 0.3}, "hole": {"density_of_states": 1.6, "harmonic_mean": 0.64}}}, "notes_on_the_results": {"notes_with_values_in_HSE06_unless_they_name_another_method": ["This Hf_Al–Zr_Al(+2) lies 0.06 eV above the lowest that was found at that charge. The level between the two charges' lowest states is at 3.54 eV from the valence band's edge.", "In the search for starts this pair at +2 lay above its separated parts at every Fermi level, so there it isn't bound, and would last only while they can't move.", "In HSE06 and r²SCAN the level stops moving along the line before it reaches the conduction band. An excited state, which an extended curve may follow, or other motions could still take it there, so this doesn't show that electrons are captured slowly.", "In DD-r²SCAN and HISS the range of the electron's barrier includes an extension from a point at which two orbitals seem to mix, which tends to be too high."]}, "run_times": ["HSE06 relaxation and search for lower electronic states in our DFT code, 3 runs (160 atoms): 17 to 27 s each on one H100.", "HSE06 in our DFT code: both charges' relaxations, the points of both curves, and the searches for lower electronic states (160 atoms): 114 s on one H100.", "HSE06 relaxation of the perfect supercell, and band edges in the primitive cell, in our DFT code (160 atoms): 16 s on one H200.", "HSE06 electron–phonon couplings with the band edges in our DFT code (160 atoms): 103 s on one H100.", "DD-r²SCAN in our DFT code: both charges' relaxations, the points of both curves, and the searches for lower electronic states (160 atoms): 206 s on one H100.", "DD-r²SCAN relaxation of the perfect supercell, and band edges in the primitive cell, in our DFT code (160 atoms): 17 s on one H200.", "HISS in our DFT code: both charges' relaxations, the points of both curves, and the searches for lower electronic states (160 atoms): 264 s on one H100.", "HISS relaxation of the perfect supercell, and band edges in the primitive cell, in our DFT code (160 atoms): 34 s on one H200.", "r²SCAN in our DFT code: both charges' relaxations, the points of both curves, and the searches for lower electronic states (160 atoms): 362 s on 32 vCPUs (Intel Xeon 6975P-C).", "r²SCAN relaxation of the perfect supercell, and band edges in the primitive cell, in our DFT code (160 atoms): 12 s on one H200."]}